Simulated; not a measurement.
{"formula": "Cs2RbCr2Br7", "space_group": "I4/mmm", "property": "orbital make-up of the electronic states", "method": {"name": "r²SCAN+U+rVV10 (U = 1 eV on Cr), with Löwdin's projections of the states", "program": "our DFT code", "known_error": "In our tests on eleven compounds of Cr to Ni, VASP's U, which acts on other orbitals than our DFT code's, gave the d states 1 to 9 points more of the valence edge, in one made the lowest empty state another band's, and moved the d states' centre up by up to 0.4 eV and the anion's p down by up to 0.6 in the five where those were compared, while another choice of orbitals often changes a share by 10 to 60% of itself."}, "notes": ["Our DFT code projects the states on free atoms' orbitals, made orthogonal by Löwdin's method, and our own script averages over energy, so counts and shares are approximate.", "A shell's centre is the mean energy of the middle 80% of its filled states, over all its element's atoms, and its marks are the means around their 10% and 90% points. Its count includes its share of the bonds, so a formally empty shell has one too.", "Energies are from the Fermi level, and states are counted down to −17 eV. A shell may have gaps between its marks, so its centre is a mean and needn't be a level. Weight in a distant band can pull a mark far out, and the centre too.", "The U lowers the filled states of the shell that it acts on and raises the empty ones, so these figures depend on its size.", "Densities of states are of both spins, and are converged to about 5%, except beside narrow peaks and in dips. Those at the Fermi level are averaged over about 0.1 eV, so beside a steep edge they take in its tail.", "The empty d shells of Cs and Rb aren't projected on, though those of Ca, Sr and Ba are. So the other atoms' figures take in part of that weight, and can read up to about a fifth higher than they would beside one of those three.", "The rest of the states lies in shells that aren't named, such as most elements' outer s, or in no orbital, as between the atoms. Most metals' empty p shells aren't projected on, so their neighbours' counts and shares take in part of that weight.", "These states are calculated without spin–orbit coupling, which would split Br 4p, Cs 5p and Rb 4p.", "The remaining notes are on the crystal's structure and ground state.", "r²SCAN+U+rVV10 can choose the wrong magnetic order, or give one to a crystal that really has none."], "caution": "The crystal's structure or ground state is in some doubt; see the notes after the results.", "values": {"filled_shells": {"Cs 5p": {"electrons_per_atom": 6.0, "centre_eV": -8.52, "lower_mark_eV": -8.6, "upper_mark_eV": -8.4}, "Rb 4p": {"electrons_per_atom": 6.0, "centre_eV": -11.07, "lower_mark_eV": -11.1, "upper_mark_eV": -11.0}, "Cr 3d": {"electrons_per_atom": 4.7, "centre_eV": -2.31, "lower_mark_eV": -4.4, "upper_mark_eV": -0.6}, "Br 4p": {"electrons_per_atom": 5.6, "centre_eV": -3.32, "lower_mark_eV": -4.9, "upper_mark_eV": -2.1}}, "states_at_the_fermi_level_per_eV_per_atom": 0.18, "mean_states_per_eV_per_atom_in_ranges_from_the_fermi_level": {"−1.5 to 0 eV": 0.15, "−0.3 to 0 eV": 0.21, "0 to 0.3 eV": 0.15, "0 to 1.5 eV": 0.11}, "shares_at_the_fermi_level_percent": {"Cr 3d": 68, "Br 4p": 24, "the rest": 8}, "states_at_the_fermi_level_per_eV_per_atom_of_its_element": {"Cr 3d": 0.74, "Br 4p": 0.073}}, "structure": {"cell": {"a": 5.286, "c": 27.85}, "sites": [["Cs", "4e", 0, 0, 0.1815], ["Rb", "2a", 0, 0, 0], ["Cr", "4e", 0, 0, 0.4054], ["Br", "2b", 0, 0, 0.5], ["Br", "4e", 0, 0, 0.3107], ["Br", "8g", 0, 0.5, 0.0913]], "relaxed_in": "r²SCAN+U+rVV10 (U = 1 eV on Cr)", "starting_structure": "a calculated one from the Alexandria database"}, "ground_state": {"method": "r²SCAN+U+rVV10", "program": "our DFT code", "energy_above_hull_meV_per_atom": 26, "magnetic_order": "ferromagnetic", "kind_of_order_is_decided_in_this_method": false}, "notes_on_the_results": {"notes": ["Within 1.5 eV of the Fermi level the density of states, per eV and atom and averaged over about 0.1 eV, is highest (1.39) at the lower end of that range. Unaveraged, it is under 0.002, as in a gap or a very light band, from about −1.40 to −1.05 eV.", "The remaining notes are on the crystal's structure and ground state.", "The magnetic order is undecided, since the lowest states are too close to rank with confidence.", "The Cr ions lie on a symmetry axis and, by a rough count from the net moment, may have their d level partly filled, and no run started from a Jahn–Teller distortion that alternates from ion to ion. So r²SCAN+U+rVV10 could have missed a gap that needs such a distortion, or an order of the orbitals or charges.", "The electrons with a U may settle in several states, and this is the lowest that a search found in this cell.", "The crystal comes out as a metal with its U, which suits insulators: a U favours moments, and an order of charges or orbitals that would open a gap can be missed."]}, "run_times": {"this_property": ["Our DFT code, r²SCAN+U+rVV10 single point with density of states (12 atoms, 7×7×7 k-mesh, 13×13×13 k-mesh for the density of states, spin-polarised): 55 s on 16 vCPUs (AMD EPYC)."]}}